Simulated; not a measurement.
{"material": "amorphous SiO₂/largely crystalline HfO₂ with an oxide layer of Ce, at 10.9×10¹⁴ cations/cm²", "family": "thinner and thicker dipole layers between amorphous silica and largely crystalline hafnia", "design": {"dopant": "Ce", "codopant": null, "share": 50, "cations": 12}, "added_cations_1e14_per_cm2": {"Ce": 10.88}, "method": "Learned potentials made this structure. NEP89 quenched the two films, and PET-MAD relaxed them, and then, with every mass set to 25 u, melted the middle of the stack at 5000 K, held it at 3200 K for 4.5 ps, cooled it to 1400 K in 9 ps and then to 100 K, and relaxed it. r²SCAN at 500 eV (PAW, Γ point, dipole correction) then relaxed it for up to 12 steps, towards 0.12 eV/Å. Atoms tagged 0 stayed where the potentials put them, and those tagged 2 moved as one body. The undoped stacks' and crystalline oxides' values were calculated beforehand in the DFT code, with the same PAW files. A threshold shift is the vacuum step of a blank, which is the same stack with a layer of HfO₂, less this stack's. The blank's layer has as many cations as this one. What HSE06 adds to the blank is taken from a blank with eight. No cell was tested for whether bonds still join the silica to the hafnia.", "check_against_measurements": "At this dose the method failed its check. With La, Al and Y, mean shifts from the blank were 0.37 V off, where predicting no shift gives 0.29, though the three came out in the measured order. From the stack with no layer, which wasn't the check's zero, they were 0.20 V off. The measured values were interpolated or scaled from other doses, and the other elements and quantities are unchecked at this one. No measured shift was compared for Ce.", "limits": "There is no silicon channel, gate metal or fixed charge, and the layer was put at the interface by hand. The potentials have no explicit long-range electrostatics. PET-MAD's energies favour large dipoles more than r²SCAN's do, so it probably exaggerates differences between layers. The slab's free faces can set its gap. The melt's height is fixed by an assumed volume for each oxide, which the added thickness mostly repeats.", "note": "This is one small glass. Its step scatters from glass to glass by 0.6 to 1.2 V, depending on the layer, so only the mean of many is a prediction. A state's shares are as the DFT code divides it among the atoms, and another division would give other shares.", "zero_of_the_shifts": "The blank only adds HfO₂ to HfO₂, which should shift nothing, yet its vacuum step lies 0.41 ± 0.05 V from that of the stack with no layer, for an unknown cause. So the zero of these shifts is unsure by about that much, and those from the blank were mostly more negative than the measured ones.", "threshold_shift_of_all_cells_V": {"mean": -0.742, "standard_error": 0.063, "cells": 125, "mean_from_the_stack_with_no_layer": -0.341}, "r2SCAN": {"vacuum_step_hafnia_less_silica_eV": -0.791, "slab_gap_eV": 1.183, "highest_filled_state_shares": {"Si": 0.0, "O": 0.94, "Hf": 0.04, "Ce": 0.02}, "lowest_empty_state_shares": {"Si": 0.0, "O": 0.03, "Hf": 0.0, "Ce": 0.97}, "threshold_shift_V": -1.006, "largest_force_left_eV_per_angstrom": 0.308, "dopants": {"Ce": {"effective_coordination_number": 5.21, "oxygen_bond_angstrom": 2.246, "share_of_its_oxygens_on_Si": 0.43, "share_of_its_oxygens_on_Hf": 0.5}}, "Si_O_Si_bridges": 36, "oxygens_on_one_Si": 24, "O_O_bonds": 0}, "structure_from_the_learned_potentials": {"cell_angstrom": [10.5, 10.5, 32.0], "elements": "Si O Si O O O O Si Si Si O Si Si O O O O O Si O O O Si Si O O Si O O Si Si O Si O O O O O Si O O Si O O O O O Si Si O O O O Si Si O O O O O O Si Si O O O O Si O Si O O O Hf Hf O Hf Hf O Hf Hf O O O O O O O O O Hf Hf Hf O O O O O O O Hf Hf Hf Hf O O O O Hf O O O Hf O O Hf O O O O O Hf O O O O O Hf O O O O Hf O Hf Hf Hf Hf O O O O O Hf O O Ce O O Ce O O Ce O Ce O O O Ce O Ce Ce O Ce O O O Ce O O Ce O Ce O O O O O O Ce", "tags": "111110010000110110011101010101100001001110000101001011000001110010111011222111211211211111222111121211121212111112122212112122121112111112111221111111111111111111111111111111111111", "positions_angstrom": [[2.659, 7.802, 11.332], [0.908, 9.458, 13.751], [1.301, 2.665, 10.735], [5.906, 10.343, 12.37], [9.842, 0.004, 10.17], [4.228, 0.771, 6.372], [3.615, 0.023, 8.727], [7.431, 7.033, 10.18], [8.544, 1.323, 6.488], [1.654, 8.799, 6.992], [7.317, 7.693, 6.469], [6.32, 3.353, 6.524], [8.154, 4.516, 11.172], [7.196, 0.315, 10.138], [10.498, 6.438, 8.913], [6.507, 8.307, 10.567], [10.404, 2.374, 11.48], [3.289, 8.769, 6.823], [4.272, 9.977, 7.342], [3.694, 7.269, 10.143], [3.362, 0.711, 13.594], [7.35, 5.75, 19.088], [1.027, 1.058, 6.204], [5.986, 3.363, 9.5], [3.034, 5.487, 8.389], [5.164, 2.406, 10.51], [7.544, 6.204, 7.112], [8.958, 7.527, 10.529], [8.376, 9.32, 8.352], [6.947, 9.697, 11.296], [4.58, 4.806, 17.178], [3.107, 3.1, 7.498], [0.102, 6.146, 7.334], [7.594, 2.522, 5.94], [7.888, 10.376, 6.072], [7.35, 8.924, 14.82], [9.104, 5.886, 6.805], [1.35, 9.315, 8.534], [0.755, 2.314, 16.498], [8.06, 3.727, 12.565], [1.077, 7.18, 11.174], [2.081, 4.222, 8.034], [1.308, 1.248, 7.809], [0.946, 4.78, 7.026], [2.177, 1.953, 5.425], [1.106, 2.235, 14.888], [8.712, 1.345, 8.132], [6.715, 7.492, 15.343], [7.343, 9.203, 7.072], [6.665, 4.953, 6.532], [5.913, 4.235, 16.441], [1.139, 9.95, 5.945], [3.135, 7.254, 12.821], [3.856, 5.658, 9.79], [8.544, 0.18, 9.256], [5.803, 9.532, 7.464], [6.145, 2.661, 8.003], [0.892, 7.412, 6.684], [7.179, 6.339, 8.691], [7.517, 5.98, 22.212], [1.398, 3.633, 9.431], [6.074, 6.736, 18.979], [2.012, 0.276, 8.92], [4.918, 3.121, 5.687], [3.255, 5.041, 11.139], [10.025, 1.533, 5.843], [1.87, 1.135, 10.294], [10.261, 6.556, 10.474], [5.222, 4.82, 9.463], [3.613, 2.255, 6.198], [2.55, 9.402, 11.412], [9.165, 1.076, 13.692], [2.026, 9.566, 24.726], [9.032, 7.895, 25.856], [0.293, 5.458, 24.248], [0.268, 6.304, 22.258], [9.074, 2.516, 23.669], [7.401, 0.163, 13.94], [9.042, 4.469, 24.753], [3.585, 5.379, 20.331], [5.367, 7.876, 22.121], [7.283, 6.65, 25.984], [0.068, 9.487, 18.058], [7.38, 0.95, 23.365], [5.53, 1.503, 25.43], [8.552, 10.144, 20.071], [0.182, 1.561, 19.477], [7.284, 8.74, 22.216], [3.354, 4.903, 16.098], [5.423, 1.72, 21.673], [3.773, 0.168, 25.263], [7.274, 0.167, 25.275], [5.53, 7.904, 25.85], [3.693, 8.862, 22.631], [3.783, 3.547, 23.274], [6.926, 1.538, 19.655], [2.066, 1.902, 21.78], [3.785, 9.09, 26.566], [3.573, 1.175, 19.738], [9.033, 1.499, 25.446], [0.451, 2.837, 20.973], [8.782, 1.176, 18.587], [3.655, 0.31, 21.593], [3.793, 5.462, 24.246], [5.388, 4.134, 20.514], [2.032, 1.503, 25.428], [3.953, 6.048, 22.288], [2.021, 6.996, 24.049], [5.086, 2.35, 19.402], [3.757, 1.042, 23.497], [8.963, 2.349, 21.572], [7.779, 6.941, 16.496], [2.019, 2.566, 23.701], [5.543, 4.476, 24.743], [9.582, 7.419, 20.178], [0.272, 0.165, 25.273], [5.523, 6.995, 24.044], [3.782, 6.648, 25.987], [2.071, 9.765, 20.864], [0.278, 9.085, 26.575], [5.37, 9.74, 20.993], [7.104, 0.248, 21.357], [7.272, 9.088, 26.575], [2.212, 7.052, 20.615], [2.042, 4.473, 24.745], [0.283, 6.644, 25.993], [7.247, 3.55, 23.157], [7.298, 5.46, 24.246], [0.297, 3.64, 23.054], [5.132, 1.489, 17.456], [0.534, 3.939, 16.775], [5.532, 9.568, 24.714], [1.539, 5.732, 16.796], [0.038, 8.942, 22.514], [0.572, 6.007, 19.939], [9.076, 7.73, 22.116], [5.48, 2.562, 23.615], [2.029, 7.898, 25.855], [4.453, 3.474, 13.779], [5.202, 6.89, 20.34], [0.221, 1.225, 23.569], [9.036, 6.992, 24.048], [9.026, 9.562, 24.729], [1.79, 8.093, 22.248], [6.262, 1.652, 14.638], [9.88, 1.591, 16.884], [0.031, 10.263, 12.177], [2.312, 2.894, 11.99], [1.919, 7.408, 15.737], [3.978, 1.182, 11.804], [0.954, 4.884, 13.878], [5.254, 8.004, 15.878], [8.565, 4.802, 17.221], [7.181, 5.83, 11.239], [10.109, 3.137, 13.65], [6.511, 6.244, 14.299], [4.092, 3.865, 18.416], [9.703, 5.104, 11.029], [1.833, 10.473, 18.792], [4.942, 6.197, 17.956], [2.892, 4.899, 13.214], [5.385, 9.705, 17.44], [1.871, 4.365, 20.652], [2.87, 8.766, 14.566], [3.547, 9.298, 18.24], [7.547, 3.61, 9.974], [2.255, 5.801, 18.576], [8.834, 8.428, 18.276], [6.589, 8.219, 18.678], [8.25, 3.221, 18.451], [6.556, 4.067, 14.273], [2.113, 1.662, 17.133], [4.02, 1.852, 15.596], [3.959, 10.296, 15.783], [7.795, 10.248, 17.48], [10.285, 6.264, 17.879], [8.548, 3.98, 15.175], [8.248, 9.598, 12.259], [9.794, 4.475, 20.269], [7.629, 4.17, 20.828]]}, "structure_after_r2SCAN": {"cell_angstrom": [10.5, 10.5, 32.0], "elements": "Si O Si O O O O Si Si Si O Si Si O O O O O Si O O O Si Si O O Si O O Si Si O Si O O O O O Si O O Si O O O O O Si Si O O O O Si Si O O O O O O Si Si O O O O Si O Si O O O Hf Hf O Hf Hf O Hf Hf O O O O O O O O O Hf Hf Hf O O O O O O O Hf Hf Hf Hf O O O O Hf O O O Hf O O Hf O O O O O Hf O O O O O Hf O O O O Hf O Hf Hf Hf Hf O O O O O Hf O O Ce O O Ce O O Ce O Ce O O O Ce O Ce Ce O Ce O O O Ce O O Ce O Ce O O O O O O Ce", "tags": "111110010000110110011101010101100001001110000101001011000001110010111011222111211211211111222111121211121212111112122212112122121112111112111221111111111111111111111111111111111111", "positions_angstrom": [[2.525, 7.695, 11.352], [0.635, 9.265, 13.814], [1.2, 2.619, 10.718], [5.77, 10.276, 12.254], [9.839, -0.038, 10.166], [4.228, 0.771, 6.372], [3.615, 0.023, 8.727], [7.394, 7.026, 10.169], [8.544, 1.323, 6.488], [1.654, 8.799, 6.992], [7.317, 7.693, 6.469], [6.32, 3.353, 6.524], [8.068, 4.515, 11.171], [7.171, 0.336, 10.096], [10.498, 6.438, 8.913], [6.445, 8.298, 10.461], [10.284, 2.297, 11.427], [3.289, 8.769, 6.823], [4.272, 9.977, 7.342], [3.59, 7.232, 10.177], [3.246, 0.473, 13.654], [7.058, 5.215, 18.742], [1.027, 1.058, 6.204], [5.96, 3.368, 9.482], [3.034, 5.487, 8.389], [5.161, 2.418, 10.529], [7.544, 6.204, 7.112], [8.923, 7.492, 10.533], [8.376, 9.32, 8.352], [6.853, 9.688, 11.198], [4.259, 4.366, 16.957], [3.107, 3.1, 7.498], [0.102, 6.146, 7.334], [7.594, 2.522, 5.94], [7.888, 10.376, 6.072], [7.086, 8.474, 14.407], [9.104, 5.886, 6.805], [1.35, 9.315, 8.534], [0.389, 1.942, 16.394], [7.952, 3.709, 12.552], [1.013, 6.968, 11.232], [2.081, 4.222, 8.034], [1.308, 1.248, 7.809], [0.946, 4.78, 7.026], [2.177, 1.953, 5.425], [0.775, 1.781, 14.797], [8.712, 1.345, 8.132], [6.351, 7.208, 15.151], [7.343, 9.203, 7.072], [6.665, 4.953, 6.532], [5.459, 3.587, 16.204], [1.139, 9.95, 5.945], [3.07, 7.089, 12.792], [3.827, 5.633, 9.808], [8.544, 0.18, 9.256], [5.803, 9.532, 7.464], [6.145, 2.661, 8.003], [0.892, 7.412, 6.684], [7.179, 6.339, 8.691], [7.142, 5.434, 21.919], [1.374, 3.611, 9.43], [5.804, 6.232, 18.629], [2.012, 0.276, 8.92], [4.918, 3.121, 5.687], [3.27, 4.94, 11.142], [10.025, 1.533, 5.843], [1.91, 1.138, 10.31], [10.19, 6.485, 10.462], [5.205, 4.825, 9.454], [3.613, 2.255, 6.198], [2.281, 9.262, 11.55], [8.928, 0.967, 13.647], [1.677, 8.958, 24.41], [8.683, 7.286, 25.54], [-0.056, 4.85, 23.932], [-0.136, 5.678, 21.9], [8.728, 1.91, 23.354], [7.232, -0.112, 13.912], [8.693, 3.86, 24.437], [3.222, 4.822, 20.032], [4.992, 7.222, 21.803], [6.934, 6.041, 25.668], [-0.3, 9.101, 17.666], [7.057, 0.357, 23.043], [5.181, 0.894, 25.114], [8.298, 9.556, 19.887], [-0.193, 0.941, 19.244], [6.918, 8.099, 21.926], [3.039, 4.373, 15.863], [5.106, 1.101, 21.361], [3.424, -0.441, 24.947], [6.925, -0.442, 24.958], [5.181, 7.295, 25.533], [3.349, 8.263, 22.361], [3.437, 2.952, 22.956], [6.337, 0.425, 19.234], [1.738, 1.343, 21.412], [3.436, 8.481, 26.25], [3.381, 0.515, 19.377], [8.684, 0.89, 25.13], [0.123, 2.303, 20.634], [8.335, 0.536, 18.426], [3.316, -0.309, 21.288], [3.444, 4.853, 23.93], [5.129, 3.531, 20.371], [1.683, 0.894, 25.112], [3.64, 5.457, 21.978], [1.672, 6.387, 23.733], [4.855, 1.809, 19.234], [3.404, 0.451, 23.177], [8.613, 1.903, 21.214], [7.426, 6.616, 16.253], [1.675, 1.959, 23.377], [5.194, 3.867, 24.427], [9.27, 6.866, 19.835], [-0.077, -0.444, 24.957], [5.174, 6.386, 23.728], [3.433, 6.039, 25.671], [1.69, 9.209, 20.619], [-0.071, 8.476, 26.258], [4.981, 9.054, 20.69], [6.736, -0.482, 21.088], [6.923, 8.479, 26.258], [1.901, 6.473, 20.356], [1.693, 3.864, 24.428], [-0.066, 6.035, 25.677], [6.9, 2.968, 22.859], [6.949, 4.851, 23.93], [-0.046, 3.049, 22.711], [4.856, 1.127, 17.229], [0.224, 3.569, 16.579], [5.182, 8.959, 24.398], [1.228, 5.381, 16.386], [-0.305, 8.348, 22.271], [0.268, 5.493, 19.56], [8.764, 7.153, 21.79], [5.134, 1.974, 23.317], [1.68, 7.29, 25.538], [4.264, 3.15, 13.485], [4.879, 6.24, 19.969], [-0.124, 0.637, 23.246], [8.686, 6.383, 23.732], [8.677, 8.954, 24.412], [1.456, 7.534, 21.969], [5.99, 1.349, 14.467], [9.386, 1.508, 16.83], [-0.087, 10.202, 12.215], [2.087, 2.922, 12.061], [1.832, 7.032, 15.456], [3.988, 1.382, 11.985], [0.891, 4.709, 14.169], [5.0, 7.974, 15.716], [8.51, 3.977, 17.294], [7.116, 5.839, 11.245], [9.932, 3.031, 13.633], [5.891, 5.888, 14.259], [3.846, 3.5, 18.273], [9.626, 5.043, 11.019], [1.444, 9.938, 18.538], [4.767, 5.81, 17.451], [2.815, 4.844, 13.223], [4.91, 9.294, 17.608], [1.509, 3.827, 20.312], [2.674, 8.653, 14.457], [3.15, 8.558, 18.22], [7.51, 3.614, 9.957], [1.944, 5.348, 18.214], [8.53, 7.833, 17.821], [6.326, 7.742, 18.516], [7.425, 2.525, 18.505], [6.327, 3.735, 14.203], [1.695, 1.379, 17.142], [3.657, 1.554, 15.603], [3.215, 9.994, 16.045], [7.539, 9.731, 17.117], [9.972, 5.834, 17.501], [8.307, 3.664, 15.147], [8.142, 9.539, 12.173], [9.506, 3.87, 19.53], [7.3, 3.706, 20.599]]}, "run_times": ["melt and quench of 2 cells with the learned potential PET-MAD, 64 runs (180 atoms): 2,544 to 5,465 s each on 4 vCPUs (AMD EPYC, Intel Xeon).", "r²SCAN relaxation, 127 runs (180 atoms): 558 to 12,392 s each on 16 vCPUs (AMD EPYC, Intel Xeon).", "HSE06 single point, 4 runs (180 atoms): 775 to 987 s each on 16 vCPUs (AMD EPYC, Intel Xeon)."]}